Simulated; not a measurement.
{"formula": "LaRhO3", "space_group": "Pnma", "property": "relaxed structure and ground state", "method": {"name": "r²SCAN+rVV10", "program": "dft", "in_general": "The crystal is relaxed with density functional theory in a plane-wave PAW code, using r²SCAN+rVV10, with spin. That is r²SCAN, a meta-GGA functional, with the nonlocal rVV10 term for dispersion forces. DFT starts from a learned potential's guess (PET-MAD or PET-OMat) where that lies near the starting structure, and from the starting structure too where the guess goes far. A few collinear magnetic orders are tried wherever a moment survives, and the relaxation keeps the starting symmetry unless such an order lowers it. All this is at 0 K, for perfectly ordered crystals, without zero-point energy, spin–orbit coupling or a Hubbard U."}, "structure": {"cell": {"a": 5.724, "b": 7.884, "c": 5.502}, "sites": [["La", "4c", 0.0611, 0.25, 0.4847], ["Rh", "4a", 0, 0, 0], ["O", "4c", 0.478, 0.25, 0.5959], ["O", "8d", 0.2003, 0.5489, 0.6952]], "relaxed_in": "r²SCAN+rVV10", "starting_structure": "a measured one from the Crystallography Open Database", "before_relaxation": {"space_group": "Pnma", "cell": {"a": 5.7, "b": 7.897, "c": 5.524}, "sites": [["La", "4c", 0.057, 0.25, 0.486], ["Rh", "4a", 0, 0, 0], ["O", "4c", 0.4796, 0.25, 0.5918], ["O", "8d", 0.2022, 0.5475, 0.697]]}}, "values": {"volume_Å3_per_atom": 12.41, "density_g_per_cm3": 7.75, "formation_energy_eV_per_atom": -2.447, "cohesive_energy_eV_per_atom": 6.17, "band_gap_eV": 0.86, "least_direct_gap_eV": 0.86, "magnetic_order": "none"}, "measured": ["Measured at 294 K: a = 5.700 Å, b = 7.897 Å and c = 5.524 Å (Macquart et al., Crystal Growth & Design, 2006; COD 4511446). The relaxed volume is 0.1% smaller. In the measured cell, the relaxed fractional coordinates put every atom within 0.03 Å of its measured place."], "notes_on_the_results": {"notes": ["Relaxed LaRhO₃: space group Pnma, 20 atoms in the primitive cell, 12.41 Å³ per atom, 7.75 g/cm³", "Neighbours: La has 8 O at 2.36 to 2.74 Å [1 more O at 3.23 Å]. Rh has 6 O (2 at 2.04, 2 at 2.06 and 2 at 2.07 Å) [RhO₆ octahedron]. O1 has 2 Rh at 2.04 Å (149° apart) and 2 La at 2.36 and 2.46 Å. O2 has 2 Rh at 2.06 and 2.07 Å (148° apart) and 3 La (1 at 2.39, 1 at 2.63 and 1 at 2.74 Å). The shortest La–Rh distance is 3.19 Å, La–La 3.85 Å and Rh–Rh 3.94 Å.", "Formation energy: −2.447 eV per atom, from double hcp La (space group P6_3/mmc), fcc Rh (space group Fm-3m) and O₂ molecules.", "Magnetism: no moments survive from a start with parallel spins.", "Band gap (r²SCAN+rVV10): 0.86 eV, direct, at Γ."]}, "run_times": {"this_calculation": ["r²SCAN+rVV10 single point (20 atoms, 36 k-points, spin-polarised): 28 s on 4 vCPUs (Intel Xeon).", "r²SCAN+rVV10 single point, 2 runs (20 atoms): 6 s (150 k-points) and 10 s (192 k-points) on 16 vCPUs (AMD EPYC).", "r²SCAN+rVV10 relaxation (20 atoms, 72 k-points, 6 steps): 11 s on 16 vCPUs (AMD EPYC).", "r²SCAN+rVV10 single point with band energies (20 atoms, 96 k-points, bands at 116 k-points): 13 s on 16 vCPUs (AMD EPYC).", "r²SCAN+rVV10 single point with band energies (20 atoms, 96 k-points, bands at 5 k-points): 26 s on 4 vCPUs (Intel Xeon).", "Together these used 14 vCPU-minutes."]}}